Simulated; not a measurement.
{"fragment": "SiF2N(CH3)2", "formula": "SiC2H6NF2", "face": "C54-TiSi₂(131)", "about": "Part of a network of reactions for the thermal atomic layer deposition of TiSi2 on itself. The slab was cut from the crystal at rev-vdW-DF2's lattice (a = 4.805, b = 8.267, c = 8.541 Å), and is 7.5 Å thick, with its lowest 50% of atoms held and Si and Ti outermost. In rev-vdW-DF2 its surface energy is 10% above that of the lowest face that was tried, (111), at chemical potentials midway between those of the film's equilibria with its two neighbouring solids. In rev-vdW-DF2's tests of this slab with Cl, CO and an adatom, a finer k-mesh than the energies' moved an energy of adsorption by up to 0.01 eV (0.8%), a wider cell (where the site was the same) by 0.008 eV (0.5%), and more held layers by 0.01 eV (0.7%), where the percentages are of those energies' mean size. By rev-vdW-DF2's static energies this ending would take up more Si even at the film's Si-poor limit, so a lone fragment here binds to a face that would probably be partly covered. The film is taken to be this form of the crystal, though it may grow in another, or be amorphous.", "method": "Plane-wave PAW DFT. rev-vdW-DF2 made the structures and vibrations, from starts that learned potentials proposed, and r²SCAN+rVV10, optB88-vdW and RPBE are single points on those structures. optB88-vdW is close kin to rev-vdW-DF2, so their agreement shows little, and RPBE has no dispersion, so it binds large fragments too weakly. A star marks what is adsorbed. Each fragment is alone in its cell on a clean face, where a film that grows is crowded and rough. Energies are electronic, with no zero-point energy unless they say so. The slab is Ti24Si48, with its lowest 36 atoms held, in a cell of 1.11 nm² by 25 Å, with a dipole correction. Its k-mesh is 2×2 shifted for structures and 3×3 shifted for energies, which are extrapolated from a Gaussian smearing of 0.2 eV. Each energy had a search for lower electronic states. rev-vdW-DF2's also tested for a magnet, and the other methods have spin only where it found one. Free molecules and solids were relaxed in rev-vdW-DF2 too, in cells and meshes of their own, and each method has one cutoff for them and the slab. Atoms count as bonded within 1.22 times the sum of their covalent radii plus 0.1 Å, and hollows of different stacking aren't told apart. Wavenumbers are with the slab held still, so by the reduced mass the stretch of a bond to one of its atoms is too low, by up to about half where that atom is much the lighter.", "search": "The learned potential PET-MAD relaxed 112 starts, which were made by docking it at random sites. It then tried 96 changes to the lowest. Another learned potential relaxed 144 more starts. DFT relaxed 3 of the proposed structures.", "known_errors": ["Against 9 binding energies of H, O and small molecules on Ru, Rh and Ir, derived from measurements, the mean absolute error was 0.33 eV (29% of the mean size) in rev-vdW-DF2, 0.49 (43%) in r²SCAN+rVV10, 0.33 (29%) in optB88-vdW and 0.29 (25%) in RPBE. In rev-vdW-DF2, all of them were too strong. RPBE's error is mostly that of NH₃ and two alkanes, which it binds too weakly or not at all. In rev-vdW-DF2, 7 differences between them of over 0.2 eV (0.61 on average) were 25% off, and 100% had the right sign. So rev-vdW-DF2 missed our pass mark (0.2 eV and 25%, with differences under 50% off and 85% right in sign). Trends between faces are barely tested. No measured case had a halogen, a precursor or a large ligand, or was on Mo or a compound.", "A random 75 early fragments were searched again, about three times as hard and from another seed. In rev-vdW-DF2 that found a state over 0.1 eV lower (3% of a mean formation energy) in 6 of them, by at most 0.8 eV. The larger ones among them had had about 50 to 65 starts on PET-MAD, where later ones have 112."], "first_starts_that_became_something_else_on_PET-MAD": {"SiFN(CH3)2* + F*": 8, "SiN(CH3)2* + 2 F*": 1}, "formation_energy_eV": {"reaction": "2 CH4(g) + NH3(g) + SiH4(g) + 2 HF(g) → SiF2N(CH3)2* + 5.5 H2(g)", "rev-vdW-DF2": -3.18, "r²SCAN+rVV10": -3.3, "optB88-vdW": -3.31, "RPBE": -1.24, "range": "2.07 eV, 75% of their mean size (0.13 eV without RPBE)", "signs": "agree"}, "in_rev-vdW-DF2": {"bonded": "N to 1 Ti; Si to 3 Si and 2 Ti; F to 1 Ti", "bonds_to_the_slab_Å": {"N5–Ti(s)": [2.23], "Si10–Si(s)": [2.47, 2.62, 2.63], "Si10–Ti(s)": [2.86, 2.93], "F11–Ti(s)": [2.1]}, "own_bonds_Å": {"C1–N5": 1.48, "N5–C6": 1.49, "N5–Si10": 1.85, "Si10–F11": 1.8, "Si10–F12": 1.64}, "bader_charge_e": -0.45, "bader_charges_e": {"C1": 0.29, "N5": -1.39, "C6": 0.28, "Si10": 1.96, "F11": -0.84, "F12": -0.86}, "work_function_eV": {"clean": 4.38, "with_it": 4.27}, "d_band_centre_of_the_bonded_atoms_when_clean_eV": 0.95, "largest_move_of_a_slab_atom_Å": 0.17, "wavenumbers_cm-1": "84 96 108 141 160 167 193 218 229 240 277 310 355 395 455 498 547 753 883 1009 1076 1092 1138 1205 1388 1414 1422 1433 1439 1451 2910 2913 2972 2978 3008 3016", "poses_and_their_eV_above_it_on_the_structures_mesh": [["N to 1 Ti; Si to 3 Si and 2 Ti; F to 1 Ti", 0.0], ["N to 1 Ti; Si to 3 Si and 2 Ti; F to 1 Ti", 0.18]], "structure_Å": "C1 0.00 0.00 2.75; H2 -0.51 -0.19 3.71; H3 -0.08 -0.90 2.13; H4 1.07 0.20 2.94; N5 -0.61 1.16 2.07; C6 -0.49 2.36 2.95; H7 -1.00 3.22 2.50; H8 0.58 2.61 3.08; H9 -0.93 2.16 3.94; Si10 -2.30 0.93 1.35; F11 -2.71 -0.73 1.94; F12 -3.22 1.57 2.54; Ti(s) 0.21 1.73 0.07; Si(s) -1.21 -0.25 -0.72; Si(s) -4.08 0.96 -0.58; Si(s) -2.33 2.91 -0.11; Ti(s) -3.32 -1.40 0.04"}, "run_times": ["a search for a fragment's poses with the learned potential PET-MAD (84 atoms): 766 s on 16 vCPUs (Intel Xeon).", "relaxations with a learned potential, and not DFT (84 atoms): 33 s on one shared H100.", "rev-vdW-DF2 relaxation of a slab, 4 runs (72 to 84 atoms): 31 to 228 s each on 16 vCPUs (AMD EPYC, Intel Xeon).", "rev-vdW-DF2 single point on a slab, with a search for lower electronic states, 3 runs (72 to 84 atoms): 14 to 402 s each on 16 vCPUs (AMD EPYC).", "r²SCAN+rVV10 single point on a slab, with a search for lower electronic states, 2 runs (72 to 84 atoms): 104 to 184 s each on 16 vCPUs (AMD EPYC, Intel Xeon).", "optB88-vdW single point on a slab, with a search for lower electronic states, 2 runs (72 to 84 atoms): 31 to 67 s each on 16 vCPUs (AMD EPYC, Intel Xeon).", "RPBE single point on a slab, with a search for lower electronic states, 2 runs (72 to 84 atoms): 40 to 53 s each on 16 vCPUs (Intel Xeon).", "rev-vdW-DF2 force constants of an adsorbate by finite differences in the DFT code, 2 runs (84 atoms): 389 to 1,067 s each on 16 vCPUs (AMD EPYC, Intel Xeon)."]}